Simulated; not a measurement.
{"formula": "Hf2Ta5Fe6", "space_group": "R-3m", "property": "orbital make-up of the electronic states", "method": {"name": "r²SCAN, with Löwdin's projections of the states", "program": "our DFT code", "known_error": "In our tests on 61 crystals, our DFT code and VASP agreed within 0.05 eV on a centre and 1 point on a share nine times in ten, but another choice of orbitals often changes a share by 10 to 60% of itself, and typically moves a centre by 0.1 eV, or by 0.3 for an early metal's d and 0.7 for a metal's p."}, "notes": ["Our DFT code projects the states on free atoms' orbitals, made orthogonal by Löwdin's method, and our own script averages over energy, so counts and shares are approximate.", "A shell's centre is the mean energy of the middle 80% of its filled states, over all its element's atoms, and its marks are the means around their 10% and 90% points. Its count includes its share of the bonds, so a formally empty shell has one too.", "Energies are from the Fermi level, and states are counted down to −12 eV, or −17 for Hf 5d and Ta 5d. A shell may have gaps between its marks, so its centre is a mean and needn't be a level. Weight in a distant band can pull a mark far out, and the centre too.", "Densities of states are of both spins, and are converged to about 5%, except beside narrow peaks and in dips. Those at the Fermi level are averaged over about 0.1 eV, so beside a steep edge they take in its tail.", "The rest of the states lies in shells that aren't named, such as most elements' outer s, or in no orbital, as between the atoms. Most metals' empty p shells aren't projected on, so their neighbours' counts and shares take in part of that weight.", "These states are calculated without spin–orbit coupling, which would split Hf 5d and Ta 5d.", "The remaining notes are on the crystal's structure and ground state.", "r²SCAN puts the magnetic metals Cr, Fe and Co too low in energy beside many of their compounds, so one that has been made can seem unstable, most of all where that element is among its competing phases.", "r²SCAN can give a metal moments that are too large, or that the real one lacks, and can choose the wrong order."], "values": {"filled_shells": {"Hf 5d": {"electrons_per_atom": 3.2, "centre_eV": -2.19, "lower_mark_eV": -4.5, "upper_mark_eV": -0.5}, "Ta 5d": {"electrons_per_atom": 4.1, "centre_eV": -2.25, "lower_mark_eV": -4.5, "upper_mark_eV": -0.6}, "Fe 3d": {"electrons_per_atom": 6.7, "centre_eV": -2.51, "lower_mark_eV": -4.2, "upper_mark_eV": -0.9}}, "states_at_the_fermi_level_per_eV_per_atom": 0.77, "mean_states_per_eV_per_atom_in_ranges_from_the_fermi_level": {"−1.5 to 0 eV": 1.09, "−0.3 to 0 eV": 0.62, "0 to 0.3 eV": 0.79, "0 to 1.5 eV": 0.97}, "shares_at_the_fermi_level_percent": {"Fe 3d": 38, "Ta 5d": 38, "Hf 5d": 11, "the rest": 13}, "states_at_the_fermi_level_per_eV_per_atom_of_its_element": {"Hf 5d": 0.55, "Ta 5d": 0.76, "Fe 3d": 0.64}}, "structure": {"cell": {"a": 4.979, "c": 27.676}, "sites": [["Hf", "6c", 0, 0, 0.3519], ["Ta", "3a", 0, 0, 0], ["Ta", "6c", 0, 0, 0.1672], ["Ta", "6c", 0, 0, 0.4543], ["Fe", "18h", 0.164, 0.836, 0.7445]], "relaxed_in": "r²SCAN", "starting_structure": "a calculated one, made by putting other elements into a structure from the Materials Project or the Crystallography Open Database and relaxing it with the learned potential PET-OMat"}, "ground_state": {"method": "r²SCAN", "program": "our DFT code", "energy_above_hull_meV_per_atom": 55, "magnetic_order": "antiferromagnetic"}, "notes_on_the_results": {"notes": ["Within 1.5 eV of the Fermi level the density of states, per eV and atom and averaged over about 0.1 eV, is highest (1.94) at −1.30 eV. Within 1.5 eV of the Fermi level it is lowest (0.59) at −0.20 eV."]}, "run_times": {"this_property": ["Our DFT code, r²SCAN single point with density of states (26 atoms, 8×8×8 k-mesh, 15×15×15 k-mesh for the density of states, spin-polarised): 5.4 min on 16 vCPUs (AMD EPYC)."]}}